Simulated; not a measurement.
{"title": "Cl₂ breaking its Cl–Cl bond, on bare monoclinic HfO₂(001)", "sort": "an etchant's dissociation", "process": "chemical etching, by neutral molecules or atoms in a vacuum, with no ions, light or solvent", "equation": "the surface + Cl₂(g) → Cl (on 2 Hf and 1 O) + Cl (on 2 Hf), with the surface's Hf87–O92 formed, and Hf85–O92 parted, where Cl97 has taken O92's site", "notation": "A star marks an atom that is bound to the rest of the solid, a dot a dangling bond, and (g) one molecule or atom in the gas.", "surface": "bare monoclinic HfO₂(001).", "molecules": ["Cl₂, chlorine"], "series": [{"series": "A molecule breaks one of its bonds on a bare surface (the surface: bare monoclinic HfO₂(001))", "what_changes": "the etchant", "here": "Cl₂"}, {"series": "A molecule breaks one of its bonds on a bare surface (the etchant: Cl₂)", "what_changes": "the surface and its site", "here": "bare monoclinic HfO₂(001)"}], "method": {"slab": "The slab was cut from the bulk crystal, with 4 trilayers, of which the lowest is held. Its back is bare and relaxed. For this record DFT relaxed all but the 24 held atoms of the slab's 96 (Hf₃₂O₆₄), in a periodic cell of 10.18 by 10.37 Å at 90° (1.06 nm²) that is 25 Å high.", "dft": "Plane-wave PAW DFT, with a cutoff of 540 eV (around which the plane waves fade out), the Γ point alone, Gaussian smearing of 0.01 eV and a dipole correction. Each gas is one molecule in a box, at the same cutoff. Structures were converged on r²SCAN+rVV10's own forces, to 0.03 eV/Å unless a doubt says otherwise, by our optimiser, in which a learned potential only chooses the next point. Each energy is then a single point with a search for lower electronic states, magnetic ones included. The values in HSE06-D3(BJ), rev-vdW-DF2, RPBE and ωB97M-V are such single points on r²SCAN+rVV10's structures, and not those methods' own minima or saddles. RPBE has no dispersion term, so can put a state that dispersion binds, as it does a large adsorbed molecule, far too high.", "search": "Paths were searched with the potential PET-MAD (PET-MAD-S 1.6, learned from r²SCAN without spin), with D3(BJ) added. From 9 choices of reacting atoms it relaxed 112 poses with the bonds half made, tried to climb from 20 of them to saddles, and drove the bonds from 10 other starts, and found 6 paths, repeats included. 4 of the lowest paths were then tried in DFT. Each saddle has a negative curvature in DFT, and was followed down on both sides. A lower path, or another reaction altogether, may exist. Any barrier between the gas and the path's start wasn't searched for in DFT. Beside those counts, a second search from 40 new starts, with another learned potential, offered DFT no further path. The lowest product was sought from poses of the whole gas, and then by 659 relaxations in another learned potential, with the fragments set down at random sites or as in like cases' products. DFT relaxed 3 of the forms that those searches gave. The times that are listed leave out those searches' runs on the potentials. ", "zero_point_terms": "They are harmonic, from the vibrations of 11 atoms at and around the reacting bonds, with all the others held.", "warnings": "The optimiser's points go through the program's interface for dynamics, which can warn of a trajectory's energy whenever the search jumps to an unrelated structure. A real change of electronic state at a given structure shows against its single point, and is then listed as a doubt."}, "known_errors": ["This sort of step hasn't been checked against measurements. Where 17 saddles from the same search were set against experiments, mostly for small molecules on silicon and metals, r²SCAN+rVV10's energy from the gas was off by 0.38 eV on average (70% of their mean size), and too low in 16.", "In a random 44 steps with a whole barrier, a harder search from another seed moved that by a mean 0.04 eV (3%), and lowered no highest saddle by over 0.05 eV, but in two it found only a barrier 0.3 or 0.5 eV (5 or 48%) higher. Of eight with a partial or stray path, it lowered one by 1.05 eV (75% of those barriers' mean). Of 11 with no barrier, it gave a saddle in one. ", "Energies are electronic ones, extrapolated to no smearing, with no zero-point, thermal or entropy terms and no spin–orbit coupling. They hold for this slab and coverage, and the slab's size wasn't varied for this case.", "The usual search tries only some starts, at nearby pairs of sites, so for a dissociation it can miss a much easier route, such as an attack from another side or by a farther atom."], "doubts": ["Some of these results are doubtful; see the notes after them."], "reacting_bonds": {"mechanism_searched": "One Cl–Cl bond parts. The halves were drawn towards open atoms of the surface, but are free to end anywhere, or to part further.", "site_and_mechanism": "with Cl drawn to Hf and Cl to O", "bonds_to_break": ["Cl97–Cl98"], "pairs_that_the_search_drew_together": ["Hf85–Cl97", "O90–Cl98"]}, "outcome": "One saddle was found on the path. The lowest product found with no halogen in an anion's site and no new bond between anions is Cl (on 1 Hf and 1 O) + Cl (on 1 Hf). ", "values": [{"quantity": "barrier", "definition": "The energy of the saddle less that of the path's start.", "eV": {"r²SCAN+rVV10": 0.19, "HSE06-D3(BJ)": 0.3, "rev-vdW-DF2": 0.25, "RPBE": 0.46, "ωB97M-V": 0.46}, "agreement": "The slab's 4 methods with dispersion span 0.27 eV, or 142% of r²SCAN+rVV10's value.", "zero_point_term_to_add_eV": {"r²SCAN+rVV10": 0.0}}, {"quantity": "saddle's energy from the gas", "definition": "The energy of the saddle less that of the reactants apart. It's negative where the saddle lies below the gas's level.", "eV": {"r²SCAN+rVV10": -0.62, "HSE06-D3(BJ)": -0.39, "rev-vdW-DF2": -0.45, "RPBE": 0.35, "ωB97M-V": -0.04}, "agreement": "The slab's 4 methods with dispersion agree on the sign, and span 0.58 eV, or 94% of r²SCAN+rVV10's value. RPBE, without dispersion, has the opposite sign to r²SCAN+rVV10.", "zero_point_term_to_add_eV": {"r²SCAN+rVV10": 0.02}}, {"quantity": "reverse barrier", "definition": "The energy of the saddle less that of the path's end.", "eV": {"r²SCAN+rVV10": 1.59, "HSE06-D3(BJ)": 1.74, "rev-vdW-DF2": 1.33, "RPBE": 1.09, "ωB97M-V": 1.89}, "agreement": "The slab's 4 methods with dispersion span 0.56 eV, or 35% of r²SCAN+rVV10's value.", "zero_point_term_to_add_eV": {"r²SCAN+rVV10": -0.02}}, {"quantity": "adsorption energy", "definition": "The energy of the path's start less that of the reactants apart. It's negative where the gas binds, before it reacts. Only places near the reacting sites were searched.", "eV": {"r²SCAN+rVV10": -0.81, "HSE06-D3(BJ)": -0.7, "rev-vdW-DF2": -0.7, "RPBE": -0.11, "ωB97M-V": -0.5}, "agreement": "The slab's 4 methods with dispersion agree on the sign, and span 0.31 eV, or 38% of r²SCAN+rVV10's value. RPBE, without dispersion, has the same sign as r²SCAN+rVV10.", "zero_point_term_to_add_eV": {"r²SCAN+rVV10": 0.02}}, {"quantity": "reaction energy", "definition": "The energy of the path's end less that of the reactants apart. It's negative where the step releases energy. The product is the minimum in which this path ends, and may not be the lowest.", "eV": {"r²SCAN+rVV10": -2.21, "HSE06-D3(BJ)": -2.13, "rev-vdW-DF2": -1.78, "RPBE": -0.74, "ωB97M-V": -1.93}, "agreement": "The slab's 4 methods with dispersion agree on the sign, and span 0.43 eV, or 19% of r²SCAN+rVV10's value. RPBE, without dispersion, has the same sign as r²SCAN+rVV10.", "zero_point_term_to_add_eV": {"r²SCAN+rVV10": 0.04}}, {"quantity": "reaction energy to the lowest product found", "definition": "The energy of the same bond's splitting, to the lowest product of a separate search over sites and conformers, which a learned potential proposed and DFT relaxed. No path to that product is given. This case's series take this value. In it Cl97 is bonded to Hf85; Cl98 is bonded to O95 and Hf83. The lowest product also has Hf87–O92 formed, and Hf85–O92 parted, which its energy includes.", "eV": {"r²SCAN+rVV10": -2.39, "HSE06-D3(BJ)": -2.42, "rev-vdW-DF2": -1.92, "RPBE": -1.06, "ωB97M-V": -2.32}, "agreement": "The slab's 4 methods with dispersion agree on the sign, and span 0.50 eV, or 21% of r²SCAN+rVV10's value. RPBE, without dispersion, has the same sign as r²SCAN+rVV10."}], "rate_constants": {"about": "log₁₀ of rates in s⁻¹ over one saddle at one site, by harmonic transition-state theory. Each takes its method's energies, and r²SCAN+rVV10's quantum vibrations of the atoms that the zero-point terms cover, with those under 50 cm⁻¹ raised to that. The spread is that of the methods with dispersion. It isn't the whole error, since tunnelling, other paths, anharmonic motion and the other atoms' entropy are left out. None is given where a barrier is too low for the theory, or from a molecule that the method binds by under 3kT. They haven't been checked against measurements, and aren't rates of growth or etching.", "tables": [{"of": "From the gas over the saddle. It's for a free site and an ideal gas at 1 Torr, and holds while adsorbed molecules mostly desorb again. None is given where they would mostly fill the site.", "rates": [{"celsius": 25, "log10_per_second": {"r²SCAN+rVV10": null, "HSE06-D3(BJ)": null, "rev-vdW-DF2": null, "RPBE": -4.9, "ωB97M-V": 1.7}}, {"celsius": 250, "log10_per_second": {"r²SCAN+rVV10": null, "HSE06-D3(BJ)": null, "rev-vdW-DF2": null, "RPBE": -2.0, "ωB97M-V": 1.8}}, {"celsius": 600, "log10_per_second": {"r²SCAN+rVV10": null, "HSE06-D3(BJ)": 4.0, "rev-vdW-DF2": 4.4, "RPBE": -0.3, "ωB97M-V": 2.0}}]}, {"of": "From the path's start over the saddle. The molecule can desorb instead, so this doesn't rank gases by how readily they react.", "rates": [{"celsius": 25, "log10_per_second": {"r²SCAN+rVV10": 8.8, "HSE06-D3(BJ)": 7.0, "rev-vdW-DF2": 7.9, "RPBE": 4.3, "ωB97M-V": 4.3}, "spread_in_decades": 4.5}, {"celsius": 250, "log10_per_second": {"r²SCAN+rVV10": 10.2, "HSE06-D3(BJ)": 9.2, "rev-vdW-DF2": 9.7, "RPBE": null, "ωB97M-V": 7.6}, "spread_in_decades": 2.6}, {"celsius": 600, "log10_per_second": {"r²SCAN+rVV10": 11.0, "HSE06-D3(BJ)": 10.4, "rev-vdW-DF2": 10.7, "RPBE": null, "ωB97M-V": 9.4}, "spread_in_decades": 1.6}]}, {"of": "Backwards from the path's end over the saddle.", "rates": [{"celsius": 25, "log10_per_second": {"r²SCAN+rVV10": -13.9, "HSE06-D3(BJ)": -16.4, "rev-vdW-DF2": -9.5, "RPBE": -5.5, "ωB97M-V": -19.0}, "spread_in_decades": 9.5}, {"celsius": 250, "log10_per_second": {"r²SCAN+rVV10": -2.4, "HSE06-D3(BJ)": -3.8, "rev-vdW-DF2": 0.1, "RPBE": 2.4, "ωB97M-V": -5.3}, "spread_in_decades": 5.4}, {"celsius": 600, "log10_per_second": {"r²SCAN+rVV10": 3.7, "HSE06-D3(BJ)": 2.8, "rev-vdW-DF2": 5.2, "RPBE": 6.6, "ωB97M-V": 2.0}, "spread_in_decades": 3.2}]}]}, "states": {"about": "All of these are r²SCAN+rVV10's, unless a key names another method. An atom's number is its place in the cell, and a bonded neighbour is any atom within about 1.3 times the sum of the covalent radii, which at a saddle can be a mere contact. Energies count from the surface before the step, with any arriving gas far away. An imaginary wavenumber is from DFT's curvature along a direction that the optimiser's model gave, so its size is a lower limit. A slab's gap and edges are those of the whole thin slab at its k-points, surface states and underside included, so they aren't the material's own. Where a molecule has no bound empty level, its LUMO is a state of its box. The dipole is the whole cell's, and is positive where its positive end is on top.", "in_order": [{"state": "the surface before the step", "is": "a minimum", "bonded_neighbours_Å": {"Hf85": "O77 1.95, O93 1.98, O74 2.06, O92 2.08, O69 2.26", "O90": "Hf82 1.99, Hf87 2.08"}, "bader_charges_e": {"Hf85": 2.65, "O90": -1.32}, "gap_eV": {"r²SCAN+rVV10": 4.24, "HSE06-D3(BJ)": 5.33}, "band_edges_from_the_vacuum_eV": {"r²SCAN+rVV10": {"highest_filled": -7.39, "lowest_empty": -3.15}, "HSE06-D3(BJ)": {"highest_filled": -8.09, "lowest_empty": -2.75}}, "dipole_e_Å": 0.0}, {"state": "the arriving gas", "is": "a molecule of Cl₂", "lengths_Å": {"Cl97–Cl98": 1.99}, "bonded_neighbours_Å": {"Cl97": "Cl98 1.99", "Cl98": "Cl97 1.99"}, "bader_charges_e": {"Cl97": 0.0, "Cl98": 0.0}, "homo_lumo_gap_eV": {"r²SCAN+rVV10": 3.47, "HSE06-D3(BJ)": 4.75}}, {"state": "the path's start", "is": "a minimum", "energy_eV": -0.81, "lengths_Å": {"Cl97–Cl98": 2.08, "Hf85–Cl97": 2.63, "O90–Cl98": 3.62}, "bonded_neighbours_Å": {"Hf85": "O77 1.96, O93 1.98, O74 2.07, O92 2.19, O69 2.23, Cl97 2.63", "O90": "Hf82 1.99, Hf87 2.07", "Cl97": "Cl98 2.08, Hf85 2.63", "Cl98": "Cl97 2.08"}, "bader_charges_e": {"Hf85": 2.65, "O90": -1.32, "Cl97": -0.04, "Cl98": -0.1, "sum over the atoms from the gas": -0.14}, "gap_eV": {"r²SCAN+rVV10": 3.11, "HSE06-D3(BJ)": 4.26}, "dipole_e_Å": -0.04}, {"state": "the saddle", "is": "a saddle", "energy_eV": -0.62, "lengths_Å": {"Cl97–Cl98": 2.24, "Hf85–Cl97": 2.54, "O90–Cl98": 2.97}, "imaginary_wavenumber_per_cm": 64, "bonded_neighbours_Å": {"Hf85": "O93 1.94, O77 1.95, O74 2.05, O69 2.20, O92 2.46, Cl97 2.54", "O90": "Hf82 2.00, Hf87 2.02", "Cl97": "O92 2.03, Cl98 2.24, Hf85 2.54", "Cl98": "Cl97 2.24, Hf82 2.95"}, "bader_charges_e": {"Hf85": 2.63, "O90": -1.3, "Cl97": -0.01, "Cl98": -0.3, "sum over the atoms from the gas": -0.31}, "gap_eV": {"r²SCAN+rVV10": 2.96, "HSE06-D3(BJ)": 4.07}, "dipole_e_Å": -0.12, "other_bonds_since_the_reactants": "Hf82–Cl98 and O92–Cl97 formed"}, {"state": "the path's end", "is": "a minimum", "energy_eV": -2.21, "lengths_Å": {"Cl97–Cl98": 2.66, "Hf85–Cl97": 2.88, "O90–Cl98": 3.15}, "bonded_neighbours_Å": {"Hf85": "O93 1.92, O77 1.97, O74 2.09, O69 2.12, Cl98 2.50, Cl97 2.88", "O90": "Hf82 2.00, Hf87 2.06", "Cl97": "O92 1.73, Hf84 2.88, Hf85 2.88", "Cl98": "Hf85 2.50, Hf82 2.92"}, "bader_charges_e": {"Hf85": 2.6, "O90": -1.3, "Cl97": 0.12, "Cl98": -0.58, "sum over the atoms from the gas": -0.47}, "gap_eV": {"r²SCAN+rVV10": 3.21, "HSE06-D3(BJ)": 4.46}, "dipole_e_Å": -0.15, "other_bonds_since_the_reactants": "Hf82–Cl98, Hf84–Cl97, Hf85–Cl98, Hf87–O92 and O92–Cl97 formed, and Hf85–O92 parted"}]}, "structures": {"about": "Positions in Å of the reacting groups and the atoms that hold them, with the vacuum along +z. The minima and saddles are r²SCAN+rVV10's. The slab is periodic in its plane, so two bonded atoms may be printed a cell apart.", "the path's start": "O69 2.85 1.22 13.35; O74 3.17 -1.29 13.96; O77 5.21 1.53 14.30; Hf82 1.61 -2.40 14.85; Hf84 6.73 -2.44 14.80; Hf85 3.91 0.28 15.08; Hf87 9.07 0.24 15.04; O90 0.41 -1.02 15.66; O92 5.59 -1.02 15.63; O93 2.70 1.60 15.93; Cl97 4.04 -1.07 17.34; Cl98 2.44 -0.88 18.66", "the saddle": "O69 2.85 1.21 13.36; O74 3.13 -1.29 14.06; O77 5.21 1.55 14.29; Hf82 1.53 -2.31 15.01; Hf84 6.85 -2.53 14.76; Hf85 3.91 0.32 15.06; Hf87 8.94 0.29 15.05; O90 0.16 -1.01 15.69; O92 5.92 -0.97 15.68; O93 2.70 1.56 15.93; Cl97 4.39 -1.32 16.95; Cl98 2.29 -1.44 17.72", "the path's end": "O69 2.73 1.30 13.38; O74 3.15 -1.20 13.96; O77 5.13 1.52 14.38; Hf82 1.60 -2.32 14.91; Hf84 7.03 -2.68 14.69; Hf85 3.64 0.47 15.11; Hf87 8.89 0.23 15.08; O90 0.28 -1.00 15.62; O92 7.33 -1.07 16.01; O93 2.61 1.83 15.98; Cl97 5.69 -0.95 16.56; Cl98 3.08 -1.01 17.05"}, "notes_on_the_results": {"doubts": ["One of the potential's lowest adsorbed complexes reacted as DFT relaxed it, by this step or another, so there may be a way with no barrier."]}, "run_times": ["search for the step's paths with the learned potential PET-MAD and D3(BJ) (98 atoms): 3,805 s on 16 vCPUs (AMD EPYC).", "starts for a second search with the learned potential PET-MAD and D3(BJ) (98 atoms): 432 s on 8 vCPUs (AMD EPYC).", "searches for saddles and their ends with a learned potential, and not DFT (98 atoms): 82 s on one shared H100.", "r²SCAN+rVV10 relaxation, with the learned potential PET-MAD choosing the steps, 7 runs (96 to 98 atoms): 43 to 366 s each on 16 vCPUs (AMD EPYC, AMD EPYC 9755, Intel Xeon).", "r²SCAN+rVV10 single point, with a search for lower electronic states, 13 runs (96 to 98 atoms): 69 to 173 s each on 16 vCPUs (AMD EPYC, AMD EPYC 9755, Intel Xeon, Intel Xeon 6975P-C).", "r²SCAN+rVV10 relaxation of a molecule in the DFT code, with the learned potential PET-MAD choosing the steps (2 atoms): 11 s on 8 vCPUs (AMD EPYC).", "r²SCAN+rVV10 single point of a molecule in the DFT code, with a search for lower electronic states (2 atoms): 11 s on 8 vCPUs (AMD EPYC).", "r²SCAN+rVV10 search for saddles and their ends in the DFT code, with the learned potential PET-MAD choosing the steps, 3 runs (98 atoms): 391 to 1,568 s each on 16 vCPUs (AMD EPYC, Intel Xeon).", "rev-vdW-DF2 single point, with a search for lower electronic states, 3 runs (96 to 98 atoms): 54 to 130 s each on 16 vCPUs (AMD EPYC, AMD EPYC 9755, Intel Xeon).", "RPBE single point, with a search for lower electronic states, 3 runs (96 to 98 atoms): 28 to 59 s each on 16 vCPUs (AMD EPYC, Intel Xeon, Intel Xeon 6975P-C).", "HSE06-D3(BJ) single point, with a search for lower electronic states (98 atoms): 19 s on one H100.", "ωB97M-V single point, with a search for lower electronic states (98 atoms): 40 s on one H100.", "rev-vdW-DF2 single point of a molecule in the DFT code, with a search for lower electronic states (2 atoms): 10 s on 8 vCPUs (AMD EPYC).", "RPBE single point of a molecule in the DFT code, with a search for lower electronic states (2 atoms): 5 s on 8 vCPUs (AMD EPYC).", "HSE06-D3(BJ) single point of a molecule in the DFT code, with a search for lower electronic states (2 atoms): 11 s on 8 vCPUs (AMD EPYC).", "ωB97M-V single point of a molecule in the DFT code, with a search for lower electronic states (2 atoms): 27 s on 8 vCPUs (AMD EPYC).", "HSE06-D3(BJ) single point, with a search for lower electronic states, 2 runs (96 to 98 atoms): 15 to 18 s each on one H200.", "ωB97M-V single point, with a search for lower electronic states, 2 runs (96 to 98 atoms): 35 to 38 s each on one H200.", "rev-vdW-DF2 single points on 3 structures in the DFT code, with a search for lower electronic states, 2 runs (98 atoms): 181 to 215 s each on 16 vCPUs (AMD EPYC 9755, Intel Xeon).", "RPBE single points on 3 structures in the DFT code, with a search for lower electronic states, 2 runs (98 atoms): 106 to 162 s each on 16 vCPUs (AMD EPYC, Intel Xeon).", "HSE06-D3(BJ) single points on 3 structures in the DFT code, with a search for lower electronic states (98 atoms): 48 s on one H200.", "ωB97M-V single points on 3 structures in the DFT code, with a search for lower electronic states (98 atoms): 110 s on one H200.", "r²SCAN+rVV10 force constants by finite differences in the DFT code, 9 runs (96 to 98 atoms): 312 to 777 s each on 16 vCPUs (AMD EPYC, Intel Xeon, Intel Xeon 6975P-C).", "r²SCAN+rVV10 force constants by finite differences in the DFT code (2 atoms): 37 s on 8 vCPUs (AMD EPYC).", "r²SCAN+rVV10 search for a saddle and its ends in the DFT code, with the learned potential PET-MAD choosing the steps (98 atoms): 349 s on 16 vCPUs (Intel Xeon).", "HSE06-D3(BJ) single points on 3 structures in the DFT code, with a search for lower electronic states (98 atoms): 51 s on one H100.", "ωB97M-V single points on 3 structures in the DFT code, with a search for lower electronic states (98 atoms): 118 s on one H100."]}